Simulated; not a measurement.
{"formula": "Nb5V", "space_group": "Cmmm", "property": "Bader charges", "method": {"name": "r²SCAN, with Bader's analysis of the density", "program": "our DFT code", "known_error": "In our tests on over 100 crystals, our DFT code's and VASP's mean charges of an element differed by 0.01 e in the median, and by about 0.3 e at most, in perchlorates, where our DFT code's match a calculation with all the electrons."}, "notes": ["A Bader charge is not an oxidation state: in a salt it's usually smaller, and in an alloy it also counts how the atoms share the space.", "Our own script averages the atoms' charges, and gives any maximum of the density on a bond between two like atoms of a non-metal or metalloid to those atoms.", "Electrons between the atoms, as in an electride, count as an atom's unless the density has a maximum there.", "The remaining notes are on the crystal's structure and ground state.", "r²SCAN can give a metal moments that are too large, or that the real one lacks, and can choose the wrong order."], "values": {"mean_charges_e": {"Nb": -0.04, "V": 0.18}, "mean_basin_volumes_Å3": {"Nb": 18.1, "V": 14.2}}, "structure": {"cell": {"a": 4.593, "b": 13.947, "c": 3.273}, "sites": [["Nb", "2a", 0, 0, 0], ["Nb", "4i", 0, 0.3364, 0], ["Nb", "4j", 0, 0.1639, 0.5], ["V", "2c", 0.5, 0, 0.5]], "relaxed_in": "r²SCAN", "starting_structure": "a calculated one from the Alexandria database"}, "ground_state": {"method": "r²SCAN", "program": "our DFT code", "energy_above_hull_meV_per_atom": 34, "magnetic_order": "antiferromagnetic"}, "run_times": {"this_property": ["Our DFT code, r²SCAN single point with Bader charges (12 atoms, 480 k-points, spin-polarised): 33 s on 16 vCPUs (AMD EPYC)."]}}